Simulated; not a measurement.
{"formula": "CsTlV2Br8", "space_group": "R-3", "property": "band gap", "method": {"name": "HSE06, without phonons or spin–orbit coupling, but for the values that name the coupling", "program": "dft", "known_error": "In our tests on 44 magnetic insulators of 3d metals, HSE06 missed the measured gap, mostly an edge of absorption, by 0.7 eV on average, and was usually too wide."}, "notes": ["The least direct gap is taken within one spin.", "HSE06's band edges were sought on its k-mesh, at points where the ground state's bands lie at or near their edges, and where its own levels pointed to a narrower gap. So a place that symmetry doesn't fix is usually taken from those bands, and is only rough.", "Excitations within a partly filled d shell can absorb light far below this gap.", "That is with the moments along c, and is only an estimate, since a magnet's band edges may be other states in the two methods.", "Coordinates of k are in the reciprocal axes of the conventional cell.", "The remaining notes are on the crystal's structure and ground state.", "r²SCAN+U+rVV10 can choose the wrong magnetic order, or give one to a crystal that really has none."], "caution": "The crystal's structure or ground state is in some doubt; see the notes after the results.", "structure": {"cell": {"a": 7.097, "c": 29.331}, "sites": [["Cs", "3a", 0, 0, 0], ["Tl", "3b", 0, 0, 0.5], ["V", "6c", 0, 0, 0.256], ["Br", "6c", 0, 0, 0.337], ["Br", "18f", -0.0079, 0.3815, 0.4376]], "relaxed_in": "r²SCAN+U+rVV10 (U = 1 eV on V)", "starting_structure": "a calculated one from the Alexandria database"}, "values": {"band_gap_eV": 2.98, "gap_type": "indirect", "valence_top_at": "near k = (0.62, −0.29, 0.83)", "conduction_bottom_at": "zone-boundary point k = (0, 0.5, 1)", "least_direct_gap_eV": 3.02, "least_direct_gap_at": "near k = (0.67, −0.37, 0.39)", "band_gap_with_spin_orbit_eV": 2.96, "sizes_of_the_largest_moments_within_atomic_spheres_μB": {"V": 1.75}}, "ground_state": {"method": "r²SCAN+U+rVV10", "program": "dft", "energy_above_hull_meV_per_atom": 86, "band_gap_eV": 1.92, "band_gap_with_spin_orbit_eV": 1.9, "magnetic_order": "ferromagnetic", "kind_of_order_is_decided_in_this_method": false}, "notes_on_the_results": {"notes": ["Both edges belong to the majority spin.", "The gap with spin–orbit coupling is HSE06's, less the 0.02 eV that the coupling takes from the gap in r²SCAN+U+rVV10 on this structure.", "The remaining notes are on the crystal's structure and ground state.", "The magnetic order is undecided, since the lowest states are too close to rank with confidence.", "The gap depends on the order: in r²SCAN+U+rVV10 and on the same k-points, another state, with opposed spins and no net moment, has a gap that is 0.17 eV wider."]}, "run_times": {"this_property": ["HSE06 single point with band energies (12 atoms, 25 k-points, bands at 5 k-points, spin-polarised): 46 s on 16 vCPUs (Intel Xeon)."]}}